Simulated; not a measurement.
{"formula": "KOsH2Br8", "space_group": "P-1", "property": "band gap", "method": {"name": "HSE06, without phonons or spin–orbit coupling", "program": "dft", "known_error": "In our one test on a magnet of a 4d or 5d metal HSE06's gap was about 2 eV wider than the measured one, and in 44 magnetic insulators of 3d metals it missed by 0.7 eV on average."}, "notes": ["Whether the gap is direct is judged in the zone of the magnetic cell, which is twice as large as the crystal's primitive cell and folds its bands.", "Spin–orbit coupling, which is left out, may change this gap.", "The remaining notes are on the crystal's structure and ground state.", "The magnetic orders were compared without spin–orbit coupling, which is strong on Os, and can change which is lowest.", "r²SCAN+rVV10 can choose the wrong magnetic order, or give one to a crystal that really has none."], "structure": {"cell": {"a": 6.381, "b": 6.465, "c": 8.943, "alpha": 75.04, "beta": 81.82, "gamma": 78.23}, "sites": [["K", "1a", 0, 0, 0], ["Os", "1b", 0, 0, 0.5], ["H", "2i", 0.4332, 0.7236, 0.2764], ["Br", "2i", 0.1392, 0.2274, 0.2526], ["Br", "2i", 0.0988, 0.2433, 0.6387], ["Br", "2i", 0.3573, 0.7693, 0.5259], ["Br", "2i", 0.4864, 0.6984, 0.1171]], "relaxed_in": "r²SCAN+rVV10", "starting_structure": "a calculated one from the Alexandria database"}, "values": {"band_gap_eV": 1.62, "gap_type": "direct", "least_direct_gap_eV": 1.62, "band_gap_with_spin_orbit_eV": null}, "ground_state": {"method": "r²SCAN+rVV10", "program": "dft", "energy_above_hull_meV_per_atom": 21, "band_gap_eV": 0.87, "band_gap_with_spin_orbit_eV": 0.7, "magnetic_order": "antiferromagnetic"}, "notes_on_the_results": {"notes": ["HSE06 with spin–orbit coupling isn't set up here for magnets. The change that the coupling makes in r²SCAN+rVV10 would leave a gap of 1.45 eV, but what it does to this partly filled shell there needn't hold in HSE06."]}, "run_times": {"this_property": ["HSE06 single point with band energies (24 atoms, 12 k-points, bands at 6 k-points, spin-polarised): 57 s on 32 vCPUs (Intel Xeon)."]}}